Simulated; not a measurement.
{"subject": "A step of wet etching: the Si–H bond of SiF₃–H, attacked in water by OH⁻, with 3 further water molecules", "context": "The molecule can be a dissolved product of etching. The etchant is met in TMAH, KOH and ammonia baths. Clusters and etchants are crossed systematically, so this needn't be a workable etch, and one step's rate isn't a film's etch rate.", "cluster_smiles": "F[Si:1](F)(F)[H:2]", "etchant_smiles": "[OH-:3]", "numbered_atoms": "1 is the centre, 2 leaves it, and 3 or an atom like it attacks. Protons on N, O, S and halogens are free to move, so the names are of the starting forms.", "total_charge": -1, "method": {"search": "A learned potential (OrbMol-v2), with a correction for the solvent that we fitted to DFT, searched at random for the complexes, intermediates and saddles, with protons passing directly or by way of the other molecules. It kept only paths on which the named etchant breaks the named bond, though a water may bind the centre too, and which leave the cluster's other bonds whole. So an attack by another of the molecules, on another bond or on a capping group may be faster. Most of that search ran on a quicker network that we taught to copy the potential, which then refined the lowest. All structures are closed shells, so no path by way of radicals, or of the solid's own electrons and holes, was searched.", "structures_and_vibrations": "B3LYP-D4 in PySCF, in a C-PCM continuum of water with SMD's radii (but at least 2 Å for metals), then converged the lowest candidates, followed each saddle downhill to both its ends by relaxations in short steps, and gave the vibrations, by differences of its forces. Its basis is def2-SVP on H to F, and def2-TZVP on heavier atoms without the main groups' f functions, with diffuse functions on N, chalcogens and halogens. Every structure, vibration and energy here is from DFT or beyond. ", "energies": "Final energies are single points by PySCF, in the def2-TZVPD basis with density fitting, in SMD's continuum of water at 25 °C, with SMD18's radii for Br and I and at least 2 Å for each metal. Elements past Kr have def2's scalar-relativistic core potentials, and there is no other relativity, no spin–orbit coupling and no counterpoise correction. The second continuum is C-PCM, with 1.2 times the van der Waals radii (1.32 Å for H, and at least 2.4 Å for metals) and no surface tensions. The values in a vacuum are on the same structures. There most ions with two or more negative charges don't bind their last electrons, which only the basis holds in. CCSD(T) is a composite estimate of its basis limit in a vacuum, with ωB97M-V's solvation energy added: Hartree–Fock in quadruple zeta, MP2's correlation extrapolated from triple and quadruple zeta (both by PySCF), and Psi4's DLPNO-CCSD(T) less its local MP2 in triple zeta, with its normal cut-offs, but for a tight one on pairs and looser ones on triples. The bases are jun-cc-pV(n+d)Z for H, B to F and Al to Cl, cc-pwCVnZ for the d block, and aug-cc-pwCVnZ less its highest diffuse shell for the heavier p block, with core potentials from Cu on. The d block's outer cores and the heavier p block's d shells are correlated, and other cores are frozen. On 14 small reactions of ours, the local approximation was 0.014 eV (0.6% of their mean size) from canonical CCSD(T) on average, and at most 0.04 eV (3%), and bound every complex a little too weakly.", "charges_and_bond_orders": "Charges, Wiberg's bond orders (both in intrinsic atomic orbitals) and frontier levels are ωB97M-V's in SMD. Atoms are numbered by their lines in that point's own structure, and angles are in degrees.", "free_energies": "A free energy adds to each method's energy the zero-point and thermal terms of a rigid rotor and harmonic oscillator, with Grimme's free-rotor entropy for soft modes, at 1 mol/L. Each state is the lowest arrangement that was found for it, with no symmetry number or entropy of conformers, so values are for one bond. Changes of conformer and of hydrogen bonds, the moves of protons away from an intermediate's centre or within the reactants' and products' complexes, and a metal's uptake of water are all taken to be fast.", "barriers_and_rates": "The barrier is the largest rise in free energy along the path, from the separate reactants, their complex, or any intermediate that is reached before that rise's top. B3LYP-D4, with estimated thermal terms, judges which minima off the path are so reached. But where such a minimum seemed deep enough to raise the barrier, and its way in lay within about 30 kJ/mol of that top, ωB97M-V at 25 °C settles it for all methods. Every method's barrier is along the path that is lowest by ωB97M-V, which needn't be its own lowest. Rates are Eyring's, with no tunnelling or recrossing. The continuum is that of pure water at 25 °C at every temperature, which is a rough stand-in for a hot or concentrated bath, and its own entropy is counted in the energy. Bringing molecules together costs a gas's entropy here, so a barrier from the separate reactants probably grows too fast with temperature, by roughly 15 kJ/mol in 100 K, and these rates give no reliable activation energy."}, "known_errors": "These calculations missed their check against measurements, in every method. On 31 measured rates of molecules in water, ωB97M-V's barriers are 13 kJ/mol (17%) off on average, which is over a hundredfold in rate. It orders 49 of 53 clearly different pairs of molecules' rates rightly, but its differences are about as far off as the measured ones are large. Against 19 etch rates of Si, Ge and their compounds, each taken as one site's barrier, it's 27 kJ/mol (30%) off, and orders only 16 of 21 clear pairs rightly, so it doesn't predict selectivities. Its 22 activation energies are 30 kJ/mol (51%) too low on average. No molecule tested an oxidation, fluoride's attack on Si, or any bond of Si or Ge but Si–O, and nothing tested HfO₂, ZrO₂, a low-k film or any III–V compound but AlN. For Si–Si and Si–H bonds, ωB97M-V's barriers are 4 kJ/mol (5%) off on average against five etch rates of silicon, in baths with no oxidant. Water's own path also runs in such a bath, so a barrier above water's doesn't mean that this etchant slows the step. In our own tests, three new searches in place of the one, with an earlier and less thorough way of following them up, moved 102 barriers by 4 kJ/mol (6%) on average, 13 of them by over 10, and by at most 26. Converging and vibrating the structures again in a triple-zeta basis on every atom moved 21 smaller cases' barriers by 1.2 kJ/mol (1.4%) on average, and by at most 4. The forces leave out the grid's response. Adding it, on a finer grid, moved 34 structures' free energies by 0.3 kJ/mol on average (0.4% of a typical barrier), and by at most 3.", "separate_reactants": {"about": "The zero of every level is the cluster alone at 1 mol/L, and the etchant together with its waters at 1 mol/L, each in the continuum.", "cluster": {"centre": "Si2", "centre's_charge": 1.9, "centre's_neighbours": [{"atoms": "Si2–H5", "group": "H, which leaves", "length_ang": 1.453, "bond_order": 0.87, "charge": -0.18}, {"atoms": "Si2–F1", "group": "F", "length_ang": 1.59, "bond_order": 0.66, "charge": -0.57, "hydrogen_bonds_accepted": 0, "angle_from_the_leaving_atom": 112}, {"atoms": "Si2–F3", "group": "F", "length_ang": 1.59, "bond_order": 0.66, "charge": -0.57, "hydrogen_bonds_accepted": 0, "angle_from_the_leaving_atom": 112}, {"atoms": "Si2–F4", "group": "F", "length_ang": 1.59, "bond_order": 0.66, "charge": -0.57, "hydrogen_bonds_accepted": 0, "angle_from_the_leaving_atom": 112}], "highest_filled_eV": -13.462, "lowest_empty_eV": 1.014}, "etchant_with_its_waters": {"molecules": "OH⁻ + 3 H₂O", "highest_filled_eV": -9.85}}, "mechanism": "associative: the centre takes a new group, and the bond breaks afterwards", "lowest_path_found": [{"point": "the reactants' complex", "molecules": "SiHF₃ + OH⁻ + 3 H₂O", "free_energy_at_25_C_kJ_per_mol": {"ωB97M-V": 31.5, "PBE0-D3(BJ)": 34.3, "r²SCAN-D4": 28.9, "LC-ωPBE-D3(BJ)": 34.4, "CCSD(T)": 33.6, "ωB97M-V in C-PCM": 36.5}, "energy_without_thermal_terms_by_ωB97M-V_kJ_per_mol": -18.7, "centre": "Si2", "centre's_charge": 1.86, "centre's_neighbours": [{"atoms": "Si2–H5", "group": "H, which leaves", "length_ang": 1.448, "bond_order": 0.87, "charge": -0.18}, {"atoms": "Si2–F1", "group": "F", "length_ang": 1.59, "bond_order": 0.66, "charge": -0.57, "hydrogen_bonds_accepted": 0, "angle_from_the_leaving_atom": 114}, {"atoms": "Si2–F3", "group": "F", "length_ang": 1.597, "bond_order": 0.65, "charge": -0.57, "hydrogen_bonds_accepted": 0, "angle_from_the_leaving_atom": 110}, {"atoms": "Si2–F4", "group": "F", "length_ang": 1.59, "bond_order": 0.66, "charge": -0.57, "hydrogen_bonds_accepted": 0, "angle_from_the_leaving_atom": 114}]}, {"point": "held point 1", "what": "No lower saddle was found for this part, in which Si2–O8 forms and H14 moves from O8 to O6. In its place this is the structure relaxed with Si2–O8 held apart, from which DFT falls to the bonded side when it's let go.", "force_left_on_that_bond_eV_per_ang": 0.1, "free_energy_at_25_C_kJ_per_mol": {"ωB97M-V": 32.2, "PBE0-D3(BJ)": 34.3, "r²SCAN-D4": 29.7, "LC-ωPBE-D3(BJ)": 35.1, "CCSD(T)": 34.2, "ωB97M-V in C-PCM": 36.7}, "energy_without_thermal_terms_by_ωB97M-V_kJ_per_mol": -16.2, "centre": "Si2", "centre's_charge": 1.87, "centre's_neighbours": [{"atoms": "Si2–H5", "group": "H, which leaves", "length_ang": 1.452, "bond_order": 0.87, "charge": -0.18}, {"atoms": "Si2–F1", "group": "F", "length_ang": 1.589, "bond_order": 0.66, "charge": -0.57, "hydrogen_bonds_accepted": 0, "angle_from_the_leaving_atom": 113}, {"atoms": "Si2–F3", "group": "F", "length_ang": 1.59, "bond_order": 0.66, "charge": -0.57, "hydrogen_bonds_accepted": 0, "angle_from_the_leaving_atom": 113}, {"atoms": "Si2–F4", "group": "F", "length_ang": 1.594, "bond_order": 0.65, "charge": -0.57, "hydrogen_bonds_accepted": 0, "angle_from_the_leaving_atom": 111}, {"atoms": "Si2–O8", "group": "OH₂", "length_ang": 3.367, "bond_order": 0.03, "charge": -0.88, "hydrogen_bonds_accepted": 0, "angle_from_the_leaving_atom": 68}]}, {"point": "intermediate 1", "what": "an adduct", "molecules": "SiH₂OF₃⁻ + 3 H₂O", "free_energy_at_25_C_kJ_per_mol": {"ωB97M-V": -75.3, "PBE0-D3(BJ)": -69.1, "r²SCAN-D4": -71.2, "LC-ωPBE-D3(BJ)": -72.6, "CCSD(T)": -69.2, "ωB97M-V in C-PCM": -83.0}, "energy_without_thermal_terms_by_ωB97M-V_kJ_per_mol": -146.3, "centre": "Si2", "centre's_charge": 1.76, "centre's_neighbours": [{"atoms": "Si2–H5", "group": "H, which leaves", "length_ang": 1.479, "bond_order": 0.81, "charge": -0.27}, {"atoms": "Si2–F1", "group": "F", "length_ang": 1.719, "bond_order": 0.48, "charge": -0.67, "hydrogen_bonds_accepted": 0, "angle_from_the_leaving_atom": 90}, {"atoms": "Si2–F3", "group": "F", "length_ang": 1.654, "bond_order": 0.57, "charge": -0.62, "hydrogen_bonds_accepted": 0, "angle_from_the_leaving_atom": 119}, {"atoms": "Si2–F4", "group": "F", "length_ang": 1.73, "bond_order": 0.48, "charge": -0.68, "hydrogen_bonds_accepted": 0, "angle_from_the_leaving_atom": 89}, {"atoms": "Si2–O8", "group": "OH", "length_ang": 1.67, "bond_order": 0.71, "charge": -0.9, "hydrogen_bonds_accepted": 1, "angle_from_the_leaving_atom": 125}]}, {"point": "saddle 1", "what": "Between the two ends of its descents, Si2–O8 forms, Si2–H5 breaks, H11 moves from O7 to H5, H13 moves from O8 to O6 and H16 moves from O6 to O7.", "unstable_mode_per_cm": "607i", "that_mode_mostly_changes": ["H5–H11", "O7–H11"], "free_energy_at_25_C_kJ_per_mol": {"ωB97M-V": 22.4, "PBE0-D3(BJ)": 23.3, "r²SCAN-D4": 6.7, "LC-ωPBE-D3(BJ)": 22.3, "CCSD(T)": 40.9, "ωB97M-V in C-PCM": 26.4}, "energy_without_thermal_terms_by_ωB97M-V_kJ_per_mol": -49.1, "centre": "Si2", "centre's_charge": 1.82, "centre's_neighbours": [{"atoms": "Si2–H5", "group": "H, which leaves", "length_ang": 1.634, "bond_order": 0.45, "charge": -0.3}, {"atoms": "Si2–F1", "group": "F", "length_ang": 1.728, "bond_order": 0.48, "charge": -0.67, "hydrogen_bonds_accepted": 0, "angle_from_the_leaving_atom": 84}, {"atoms": "Si2–F3", "group": "F", "length_ang": 1.731, "bond_order": 0.47, "charge": -0.67, "hydrogen_bonds_accepted": 0, "angle_from_the_leaving_atom": 84}, {"atoms": "Si2–F4", "group": "F", "length_ang": 1.717, "bond_order": 0.47, "charge": -0.67, "hydrogen_bonds_accepted": 0, "angle_from_the_leaving_atom": 87}, {"atoms": "Si2–O8", "group": "OH", "length_ang": 1.768, "bond_order": 0.54, "charge": -0.9, "hydrogen_bonds_accepted": 1, "angle_from_the_leaving_atom": 91}, {"atoms": "Si2–O9", "group": "OH", "length_ang": 1.735, "bond_order": 0.61, "charge": -0.96, "hydrogen_bonds_accepted": 0, "angle_from_the_leaving_atom": 176}], "other_changing_bonds": [{"atoms": "H5–H11", "length_ang": 1.061, "bond_order": 0.31}, {"atoms": "O6–H16", "length_ang": 1.508, "bond_order": 0.2}, {"atoms": "O7–H11", "length_ang": 1.156, "bond_order": 0.49}, {"atoms": "O7–H16", "length_ang": 1.039, "bond_order": 0.63}]}, {"point": "the products' complex", "molecules": "SiH₂O₂F₃⁻ + H₂ + 2 H₂O", "free_energy_at_25_C_kJ_per_mol": {"ωB97M-V": -164.4, "PBE0-D3(BJ)": -148.3, "r²SCAN-D4": -163.2, "LC-ωPBE-D3(BJ)": -158.8, "CCSD(T)": -162.1, "ωB97M-V in C-PCM": -172.5}, "energy_without_thermal_terms_by_ωB97M-V_kJ_per_mol": -213.5, "centre": "Si2", "centre's_charge": 2.0, "centre's_neighbours": [{"atoms": "Si2–H5", "group": "H₂, which leaves", "length_ang": 3.748, "bond_order": 0, "charge": -0.0}, {"atoms": "Si2–F1", "group": "F", "length_ang": 1.644, "bond_order": 0.59, "charge": -0.61, "hydrogen_bonds_accepted": 0}, {"atoms": "Si2–F3", "group": "F", "length_ang": 1.717, "bond_order": 0.5, "charge": -0.66, "hydrogen_bonds_accepted": 0}, {"atoms": "Si2–F4", "group": "F", "length_ang": 1.69, "bond_order": 0.5, "charge": -0.66, "hydrogen_bonds_accepted": 0}, {"atoms": "Si2–O7", "group": "OH", "length_ang": 1.678, "bond_order": 0.68, "charge": -0.89, "hydrogen_bonds_accepted": 1}, {"atoms": "Si2–O8", "group": "OH", "length_ang": 1.676, "bond_order": 0.69, "charge": -0.9, "hydrogen_bonds_accepted": 1}]}], "barrier": {"at_25_C_kJ_per_mol": {"ωB97M-V": 97.7, "PBE0-D3(BJ)": 92.4, "r²SCAN-D4": 78.0, "LC-ωPBE-D3(BJ)": 94.8, "CCSD(T)": 110.1, "ωB97M-V in C-PCM": 109.4}, "range_over_the_methods_kJ_per_mol": 32.1, "that_range_as_percent_of_ωB97M-V's_barrier": 33, "by_ωB97M-V_it_runs": "from intermediate 1 to saddle 1", "its_parts_by_ωB97M-V_kJ_per_mol": {"energy_in_a_vacuum": 175.8, "the_continuum": -78.5, "zero_point_energy": -8.5, "thermal_enthalpy": -6.5, "minus_T_times_entropy": 15.6}, "the_same_rise_by_the_structures'_B3LYP-D4_kJ_per_mol": 102.2}, "rates": [{"celsius": 25, "barrier_by_ωB97M-V_kJ_per_mol": 97.7, "log10_of_the_rate_per_second_with_1_mol_per_L_of_etchant": {"ωB97M-V": -4.3, "PBE0-D3(BJ)": -3.4, "r²SCAN-D4": -0.9, "LC-ωPBE-D3(BJ)": -3.8, "CCSD(T)": -6.5, "ωB97M-V in C-PCM": -6.4}}, {"celsius": 80, "barrier_by_ωB97M-V_kJ_per_mol": 100.1, "log10_of_the_rate_per_second_with_1_mol_per_L_of_etchant": {"ωB97M-V": -1.9, "PBE0-D3(BJ)": -1.1, "r²SCAN-D4": 1.0, "LC-ωPBE-D3(BJ)": -1.5, "CCSD(T)": -3.8, "ωB97M-V in C-PCM": -3.7}}], "another_path": {"mechanism": "associative: the centre takes a new group, and the bond breaks afterwards", "points": ["the reactants' complex", "held point 1", "intermediate 1", {"point": "saddle 2", "what": "Between the two ends of its descents, Si2–O8 forms.", "unstable_mode_per_cm": "72i", "that_mode_mostly_changes": ["Si2–O8"], "free_energy_at_25_C_kJ_per_mol": {"ωB97M-V": -45.3, "PBE0-D3(BJ)": -33.6, "r²SCAN-D4": -39.8, "LC-ωPBE-D3(BJ)": -39.6, "CCSD(T)": -34.1, "ωB97M-V in C-PCM": -52.3}, "energy_without_thermal_terms_by_ωB97M-V_kJ_per_mol": -122.0, "centre": "Si2", "centre's_charge": 1.73, "centre's_neighbours": [{"atoms": "Si2–H5", "group": "H, which leaves", "length_ang": 1.486, "bond_order": 0.8, "charge": -0.29}, {"atoms": "Si2–F1", "group": "F", "length_ang": 1.722, "bond_order": 0.48, "charge": -0.67, "hydrogen_bonds_accepted": 0, "angle_from_the_leaving_atom": 90}, {"atoms": "Si2–F3", "group": "F", "length_ang": 1.676, "bond_order": 0.53, "charge": -0.64, "hydrogen_bonds_accepted": 0, "angle_from_the_leaving_atom": 99}, {"atoms": "Si2–F4", "group": "F", "length_ang": 1.705, "bond_order": 0.49, "charge": -0.66, "hydrogen_bonds_accepted": 0, "angle_from_the_leaving_atom": 90}, {"atoms": "Si2–O7", "group": "OH", "length_ang": 1.725, "bond_order": 0.62, "charge": -0.89, "hydrogen_bonds_accepted": 1, "angle_from_the_leaving_atom": 163}, {"atoms": "Si2–O8", "group": "OH₂", "length_ang": 2.374, "bond_order": 0.18, "charge": -0.76, "hydrogen_bonds_accepted": 0, "angle_from_the_leaving_atom": 78}]}, {"point": "intermediate 2", "what": "an adduct", "molecules": "SiH₄O₂F₃⁻ + 2 H₂O", "free_energy_at_25_C_kJ_per_mol": {"ωB97M-V": -48.7, "PBE0-D3(BJ)": -37.5, "r²SCAN-D4": -44.3, "LC-ωPBE-D3(BJ)": -44.3, "CCSD(T)": -36.5, "ωB97M-V in C-PCM": -55.3}, "energy_without_thermal_terms_by_ωB97M-V_kJ_per_mol": -124.4, "centre": "Si2", "centre's_charge": 1.72, "centre's_neighbours": [{"atoms": "Si2–H5", "group": "H, which leaves", "length_ang": 1.494, "bond_order": 0.79, "charge": -0.3}, {"atoms": "Si2–F1", "group": "F", "length_ang": 1.695, "bond_order": 0.51, "charge": -0.66, "hydrogen_bonds_accepted": 0, "angle_from_the_leaving_atom": 95}, {"atoms": "Si2–F3", "group": "F", "length_ang": 1.726, "bond_order": 0.48, "charge": -0.67, "hydrogen_bonds_accepted": 0, "angle_from_the_leaving_atom": 90}, {"atoms": "Si2–F4", "group": "F", "length_ang": 1.707, "bond_order": 0.48, "charge": -0.67, "hydrogen_bonds_accepted": 0, "angle_from_the_leaving_atom": 91}, {"atoms": "Si2–O7", "group": "OH", "length_ang": 1.741, "bond_order": 0.6, "charge": -0.89, "hydrogen_bonds_accepted": 1, "angle_from_the_leaving_atom": 170}, {"atoms": "Si2–O8", "group": "OH₂", "length_ang": 2.142, "bond_order": 0.26, "charge": -0.73, "hydrogen_bonds_accepted": 0, "angle_from_the_leaving_atom": 83}]}, {"point": "saddle 3", "what": "Between the two ends of its descents, Si2–H5 breaks, H10 moves from O6 to H5, H11 moves from O7 to O6 and H12 moves from O8 to O7.", "unstable_mode_per_cm": "602i", "that_mode_mostly_changes": ["H5–H10", "O6–H10"], "free_energy_at_25_C_kJ_per_mol": {"ωB97M-V": 22.5, "PBE0-D3(BJ)": 23.0, "r²SCAN-D4": 6.6, "LC-ωPBE-D3(BJ)": 22.1, "CCSD(T)": 40.6, "ωB97M-V in C-PCM": 26.5}, "energy_without_thermal_terms_by_ωB97M-V_kJ_per_mol": -48.8, "centre": "Si2", "centre's_charge": 1.83, "centre's_neighbours": [{"atoms": "Si2–H5", "group": "H, which leaves", "length_ang": 1.634, "bond_order": 0.45, "charge": -0.3}, {"atoms": "Si2–F1", "group": "F", "length_ang": 1.714, "bond_order": 0.49, "charge": -0.66, "hydrogen_bonds_accepted": 0, "angle_from_the_leaving_atom": 84}, {"atoms": "Si2–F3", "group": "F", "length_ang": 1.732, "bond_order": 0.47, "charge": -0.67, "hydrogen_bonds_accepted": 0, "angle_from_the_leaving_atom": 84}, {"atoms": "Si2–F4", "group": "F", "length_ang": 1.718, "bond_order": 0.47, "charge": -0.67, "hydrogen_bonds_accepted": 0, "angle_from_the_leaving_atom": 88}, {"atoms": "Si2–O8", "group": "OH", "length_ang": 1.779, "bond_order": 0.53, "charge": -0.91, "hydrogen_bonds_accepted": 1, "angle_from_the_leaving_atom": 91}, {"atoms": "Si2–O9", "group": "OH", "length_ang": 1.736, "bond_order": 0.61, "charge": -0.96, "hydrogen_bonds_accepted": 0, "angle_from_the_leaving_atom": 174}], "other_changing_bonds": [{"atoms": "H5–H10", "length_ang": 1.058, "bond_order": 0.31}, {"atoms": "O6–H10", "length_ang": 1.157, "bond_order": 0.48}, {"atoms": "O6–H11", "length_ang": 1.039, "bond_order": 0.63}, {"atoms": "O7–H11", "length_ang": 1.511, "bond_order": 0.2}]}, "the products' complex"], "barrier_at_25_C_kJ_per_mol": {"ωB97M-V": 97.8, "PBE0-D3(BJ)": 92.1, "r²SCAN-D4": 77.8, "LC-ωPBE-D3(BJ)": 94.6, "CCSD(T)": 109.8, "ωB97M-V in C-PCM": 109.5}}, "net_reaction": {"about": "That bond's reaction with the neutral reagent, between separate molecules in the continuum with no explicit water, each at 1 mol/L but for water, which is pure. Against eight measured equilibria, ωB97M-V's net reactions are 28 kJ/mol (109%) too favourable for the four in which HF replaces a borate's OH, and 6 (47%) off on average for the rest.", "smiles": "F[SiH](F)F + O >> O[Si](F)(F)F + [H][H]", "free_energy_at_25_C_kJ_per_mol": {"ωB97M-V": -84.9, "PBE0-D3(BJ)": -79.1, "r²SCAN-D4": -93.1, "LC-ωPBE-D3(BJ)": -80.9, "CCSD(T)": -85.4, "ωB97M-V in C-PCM": -92.8}, "energy_without_thermal_terms_by_ωB97M-V_kJ_per_mol": -71.4}, "other_saddles_or_held_points": {"about": "These are the structures' own B3LYP-D4 energies, with no thermal terms, above the reactants' complex. None is on the paths above.", "list": [{"between": ["intermediate 1", "an adduct"], "is_a_saddle": true, "energy_kJ_per_mol": -40.3, "changing_bonds_ang": ["O–H 1.35", "O–H 1.11", "O–H 1.46", "O–H 1.06"]}, {"between": ["intermediate 2", "a side reaction's product"], "is_a_saddle": true, "energy_kJ_per_mol": -26.1, "changing_bonds_ang": ["F–Si 1.87", "F–H 1.37", "O–H 1.06", "O–H 1.05", "O–H 1.48", "O–H 2.15"]}, {"between": ["the products' complex", "an adduct"], "is_a_saddle": true, "energy_kJ_per_mol": -16.9, "changing_bonds_ang": ["Si–H 1.61", "H–H 1.13", "O–H 1.11"]}, {"between": ["the reactants' complex", "an adduct"], "is_a_saddle": false, "energy_kJ_per_mol": 1.7, "changing_bonds_ang": ["Si–O 3.37"]}]}, "starts_in_the_search": 7420, "series": ["Si–H, with F or SiH₃ on the centre, in which what changes is the number of SiH₃ groups on the centre", "Si–H, with F or GeH₃ on the centre, in which what changes is the number of GeH₃ groups on the centre", "Si–H, with H or F on the centre, in which what changes is the number of F groups on the centre", "Si–H, with OH or F on the centre, in which what changes is the number of F groups on the centre", "SiF₃–H with each etchant"], "structures_ang": {"the separate cluster": ["F 0.373 0.814 1.287", "Si -0.049 0.029 -0.030", "F 1.242 -0.058 -0.954", "F -0.407 -1.457 0.408", "H -1.159 0.673 -0.711"], "the reactants' complex": ["F 0.592 -1.108 -1.808", "Si -0.931 -0.976 -1.374", "F -1.765 -1.701 -2.527", "F -1.143 -1.870 -0.076", "H -1.377 0.393 -1.217", "O 0.616 0.639 0.891", "O 1.731 -1.695 1.320", "O 1.197 2.045 -1.241", "O -1.859 0.922 1.696", "H 1.078 1.159 1.564", "H 1.277 -0.802 1.143", "H 1.003 -2.329 1.399", "H 1.775 1.488 -1.782", "H 0.977 1.476 -0.426", "H -2.269 1.542 1.076", "H -0.903 0.816 1.363"], "held point 1": ["F 2.093 -0.300 1.083", "Si 1.276 0.824 1.853", "F -0.268 0.629 1.529", "F 1.440 0.499 3.405", "H 1.744 2.166 1.556", "O -0.221 -0.745 -1.561", "O -2.474 0.284 -0.700", "O 1.055 1.521 -1.433", "O -0.184 -2.652 0.221", "H -0.315 -1.079 -2.464", "H -2.232 0.627 0.172", "H -1.612 -0.121 -1.055", "H 0.364 2.184 -1.300", "H 0.555 0.637 -1.513", "H -0.201 -1.924 -0.489", "H -1.021 -2.550 0.695"], "intermediate 1": ["F -1.610 -2.232 -1.441", "Si -1.408 -0.574 -1.850", "F -2.851 -0.232 -1.118", "F -1.259 1.094 -2.282", "H -1.399 -0.933 -3.285", "O 1.516 0.825 2.325", "O 0.235 -1.501 1.617", "O -0.049 -0.507 -0.882", "O 1.320 1.791 -0.246", "H 2.423 0.607 2.591", "H 1.078 -0.048 2.160", "H -0.639 -1.581 2.027", "H 1.429 1.531 0.703", "H 0.059 -1.212 0.684", "H 0.775 2.593 -0.225", "H 0.380 0.377 -0.778"], "saddle 1": ["F 1.076 2.463 -0.668", "Si 0.111 1.042 -0.860", "F 1.092 0.564 -2.204", "F -0.686 1.376 0.624", "H 1.288 0.329 0.020", "O -1.049 -2.004 1.136", "O 1.042 -0.808 1.907", "O -0.786 -0.478 -0.955", "O -1.048 1.886 -1.838", "H -1.849 -1.758 1.625", "H 1.173 -0.195 0.936", "H 1.794 -1.424 1.963", "H -1.045 -1.434 0.298", "H -0.518 -0.994 -1.728", "H -0.786 2.806 -1.974", "H 0.189 -1.371 1.719"], "the products' complex": ["F -0.965 -2.180 2.249", "Si -0.418 -1.197 1.050", "F -0.445 -2.537 -0.022", "F -0.411 0.104 2.129", "H 0.796 -0.114 -2.326", "O -0.815 2.187 -0.631", "O -1.537 -0.379 0.104", "O 1.236 -1.017 0.847", "O 1.885 1.626 0.017", "H 0.501 -0.707 -2.701", "H -1.806 -0.866 -0.689", "H 0.979 1.918 -0.224", "H -1.143 1.300 -0.351", "H -1.227 2.810 -0.014", "H 1.749 0.708 0.333", "H 1.621 -1.656 0.230"], "saddle 2": ["F -1.162 -2.430 -0.944", "Si -1.488 -0.764 -0.658", "F -3.069 -0.994 -0.150", "F -1.477 0.926 -0.437", "H -1.742 -0.576 -2.110", "O 0.626 1.094 2.050", "O -0.707 -0.897 0.874", "O 0.713 -0.462 -1.494", "O 1.916 1.682 -0.273", "H 1.206 0.704 2.720", "H 0.126 0.325 1.654", "H -0.418 -1.799 1.071", "H 1.490 1.565 0.615", "H 1.257 -1.220 -1.230", "H 1.571 2.523 -0.611", "H 1.156 0.321 -1.077"], "intermediate 2": ["F 2.908 -0.565 1.012", "Si 1.365 0.136 1.022", "F 0.959 -0.425 2.603", "F 1.462 0.771 -0.559", "H 1.820 1.438 1.596", "O -1.978 1.005 -1.180", "O 0.560 -1.251 0.345", "O -0.553 1.085 1.104", "O -0.828 -1.337 -1.911", "H -1.081 1.062 0.256", "H 0.247 -1.863 1.024", "H -1.712 1.725 -1.770", "H -1.113 0.658 1.772", "H -0.262 -1.332 -1.085", "H -1.592 0.181 -1.580", "H -0.203 -1.286 -2.650"], "saddle 3": ["F 1.570 2.228 0.767", "Si 1.184 0.767 -0.043", "F 1.367 1.558 -1.573", "F 0.744 0.034 1.447", "H -0.324 1.391 -0.102", "O -2.257 0.484 0.484", "O -1.580 -1.872 -0.148", "O 0.635 -0.709 -0.870", "O 2.847 0.277 0.047", "H -1.240 0.961 0.210", "H -2.099 -0.527 0.307", "H -0.675 -1.514 -0.431", "H 0.653 -0.597 -1.831", "H -1.410 -2.463 0.601", "H 2.959 -0.614 -0.309", "H -2.374 0.596 1.445"]}, "run_times": ["search by a learned potential (OrbMol-v2) plus a model of solvation, 2 runs (11 to 16 atoms): 298 to 1,072 s each on 16 vCPUs (AMD EPYC).", "convergence of saddles, with the descents to their ends, by B3LYP-D4 in C-PCM water, in PySCF, 8 runs (16 atoms): 257 to 569 s each on 4 vCPUs (AMD EPYC).", "relaxation of the lowest candidates by B3LYP-D4 in C-PCM water, in PySCF, 9 runs (2 to 16 atoms): 12 to 394 s each on 4 vCPUs (AMD EPYC).", "vibrations by B3LYP-D4 in C-PCM water, in PySCF, 8 runs (16 atoms): 126 to 200 s each on 16 vCPUs (AMD EPYC, Intel Xeon).", "search by a learned potential (OrbMol-v2) plus a model of solvation, 4 runs (2 to 6 atoms): 10 to 93 s each on 4 vCPUs (AMD EPYC).", "vibrations by B3LYP-D4 in C-PCM water, in PySCF, 5 runs (2 to 11 atoms): 4 to 101 s each on 4 vCPUs (AMD EPYC).", "def2-TZVPD single points in PySCF, in four functionals in SMD water, and in ωB97M-V also in C-PCM and a vacuum, 13 runs (2 to 16 atoms): 5 to 322 s each on 4 vCPUs (AMD EPYC)."]}